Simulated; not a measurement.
{"formula": "KEu4F10", "space_group": "I4/m", "property": "electric field gradients and quadrupole couplings", "method": {"name": "r²SCAN", "program": "dft", "known_error": "In our tests on 74 crystals, none a known magnet or with a U, 83 quadrupole couplings lay typically 10% from the measured ones, but small ones can be far off, and in four salts with nearly degenerate d orbitals Fe's Mössbauer splittings were mostly 1.6 to 3 times too large."}, "notes": ["The gradients are for atoms at rest. Vzz is the tensor's principal value of largest size. A coupling is the size of eQVzz/h, for the isotope's tabulated quadrupole moment Q (Stone, IAEA, INDC(NDS)-0833, 2021). A site's number counts its element's sites in the structure's order.", "Spin–orbit coupling is left out, which can move the gradients at and beside Eu. In our tests it moved some heavy elements' by next to nothing, and Bi's in Bi₂Se₃ by over half.", "We haven't compared a gradient at Eu with measurement, so the known error doesn't cover it.", "The gradients are those of the magnetic state, whose order, uneven filling of the orbitals or slight distortion can give a site a gradient or an asymmetry that the structure's symmetry forbids. Where it makes a site's atoms differ, the largest is given. An NQR line leaves out the hyperfine field of that order, which would split it.", "The remaining notes are on the crystal's structure and ground state.", "r²SCAN puts Eu's filled 4f levels too high, which narrows the gap of a compound of divalent Eu or closes it, and its volume can be 5% too small.", "Without a U, r²SCAN can turn an insulating oxide or halide with moments into a metal.", "r²SCAN can choose the wrong magnetic order in a metal."], "caution": "Some of these results are doubtful; see the notes after them.", "structure": {"cell": {"a": 9.136, "c": 5.79}, "sites": [["K", "2a", 0, 0, 0], ["Eu", "8h", 0.2017, 0.3976, 0], ["F", "4d", 0, 0.5, 0.25], ["F", "16i", 0.1031, 0.2122, 0.2632]], "relaxed_in": "r²SCAN", "starting_structure": "a guess, made by putting other elements into another crystal's structure, and relaxing or resizing it with learned potentials"}, "values": {"sites": {"K": {"Vzz_1e21_V_per_m2": 0.03}, "Eu": {"Vzz_1e21_V_per_m2": 3.74, "asymmetry": 0.76, "isotope": "151Eu", "quadrupole_coupling_size_MHz": 81.6, "highest_NQR_line_MHz": 22.5}, "F1": {"Vzz_1e21_V_per_m2": 0.53, "asymmetry": 0.0}, "F2": {"Vzz_1e21_V_per_m2": -1.49, "asymmetry": 0.12}}}, "ground_state": {"method": "r²SCAN", "program": "dft", "energy_above_hull_meV_per_atom": 0, "magnetic_order": "ferromagnetic", "kind_of_order_is_decided_in_this_method": false}, "notes_on_the_results": {"notes": ["At Eu, F1 and F2, a coarser mesh of k-points may change the gradient by up to a quarter, or by 0.04 × 10²¹ V/m² where it is small.", "At K the asymmetry comes out as 0.00, with Vzz along c, and 39K's coupling and highest NQR line as 0.037 and 0.019 MHz. Only Vzz is given as a value, and it shows only that the gradient is near zero, since in a metal so small a one may be mostly the k-mesh's noise.", "The remaining notes are on the crystal's structure and ground state.", "The magnetic order is undecided, since the lowest states are too close to rank with confidence.", "The ground state's Fermi level lies less than 0.1 eV below a gap of about 1.5 eV, with 1 hole between them for every 15 atoms."]}, "run_times": {"this_property": ["r²SCAN single point with electric field gradients, 2 runs (15 atoms, spin-polarised): 19 s (360 k-points) and 39 s (768 k-points) on 16 vCPUs (AMD EPYC)."]}}